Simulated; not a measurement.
{"formula": "Ca3NiPd2Pt6", "space_group": "R-3m", "property": "Bader charges", "method": {"name": "r²SCAN, with Bader's analysis of the density", "program": "our DFT code", "known_error": "In our tests on over 100 crystals, our DFT code's and VASP's mean charges of an element differed by 0.01 e in the median, and by about 0.3 e at most, in perchlorates, where our DFT code's match a calculation with all the electrons."}, "notes": ["Sites are numbered by element in the order of the structure's list, and are given only where an element's atoms differ by 0.05 e or more.", "A Bader charge is not an oxidation state: in a salt it's usually smaller, and in an alloy it also counts how the atoms share the space.", "Our own script averages the atoms' charges, and gives any maximum of the density on a bond between two like atoms of a non-metal or metalloid to those atoms.", "Electrons between the atoms, as in an electride, count as an atom's unless the density has a maximum there.", "The values leave out spin–orbit coupling.", "The remaining notes are on the crystal's structure and ground state.", "r²SCAN can give a metal moments that are too large, or that the real one lacks, and can choose the wrong order."], "structure": {"cell": {"a": 5.36, "c": 25.833}, "sites": [["Ca", "3a", 0, 0, 0], ["Ca", "6c", 0, 0, 0.1413], ["Ni", "3b", 0, 0, 0.5], ["Pd", "6c", 0, 0, 0.3323], ["Pt", "18h", 0.1663, 0.8337, 0.2456]], "relaxed_in": "r²SCAN", "starting_structure": "a calculated one from the Open Quantum Materials Database"}, "values": {"mean_charges_e": {"Ca": 1.43, "Ni": 0.13, "Pd": -0.22, "Pt": -0.66}, "charges_of_unlike_sites_e": {"Ca1": 1.49, "Ca2": 1.4}, "mean_basin_volumes_Å3": {"Ca": 12.8, "Ni": 13.0, "Pd": 17.9, "Pt": 21.2}}, "ground_state": {"method": "r²SCAN", "program": "our DFT code", "energy_above_hull_meV_per_atom": 20, "magnetic_order": "antiferromagnetic"}, "run_times": {"this_property": ["Our DFT code, r²SCAN single point with Bader charges (24 atoms, 256 k-points, spin-polarised): 2.1 min on 16 vCPUs (AMD EPYC)."]}}